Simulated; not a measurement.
{"formula": "Ag2ZnSbS4", "space_group": "I-4", "property": "Bader charges", "method": {"name": "r²SCAN, with Bader's analysis of the density", "program": "our DFT code", "known_error": "In our tests on over 100 crystals, our DFT code's and VASP's mean charges of an element differed by 0.01 e in the median, and by about 0.3 e at most, in perchlorates, where our DFT code's match a calculation with all the electrons."}, "notes": ["A Bader charge is not an oxidation state: in a salt it's usually smaller, and in an alloy it also counts how the atoms share the space.", "Our own script averages the atoms' charges, and gives any maximum of the density on a bond between two like atoms of a non-metal or metalloid to those atoms.", "Electrons between the atoms, as in an electride, count as an atom's unless the density has a maximum there.", "The values leave out spin–orbit coupling."], "caution": "The crystal's structure or ground state is in some doubt; see the notes after the results.", "structure": {"cell": {"a": 5.835, "c": 11.122}, "sites": [["Ag", "2a", 0, 0, 0], ["Ag", "2c", 0, 0.5, 0.25], ["Zn", "2b", 0, 0, 0.5], ["Sb", "2d", 0, 0.5, 0.75], ["S", "8g", 0.2333, 0.236, 0.6179]], "relaxed_in": "r²SCAN", "starting_structure": "a calculated one from the Alexandria database"}, "values": {"mean_charges_e": {"Ag": 0.44, "Zn": 0.96, "Sb": 1.35, "S": -0.8}, "mean_basin_volumes_Å3": {"Ag": 22.3, "Zn": 13.5, "Sb": 23.2, "S": 27.0}}, "ground_state": {"method": "r²SCAN", "program": "our DFT code", "energy_above_hull_meV_per_atom": 104, "magnetic_order": "ferromagnetic", "kind_of_order_is_decided_in_this_method": false}, "notes_on_the_results": {"notes": ["The remaining notes are on the crystal's structure and ground state.", "The magnetic order is undecided, since no order with opposed spins was tried. DFT often gives a metal weak moments that the real one lacks, so this one's may not be real."]}, "run_times": {"this_property": ["Our DFT code, r²SCAN single point with Bader charges (8 atoms, 432 k-points, spin-polarised): 24 s on 16 vCPUs (AMD EPYC)."]}}